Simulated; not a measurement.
{"material": "amorphous La₂Si₂O₇", "defect": "O vacancy", "method": "These results are calculated by density functional theory, in the hybrid HSE06 unless a key names another functional. The film is modelled by 6 periodic cells, with no surface, which were chosen from 8 for a low energy, a wide gap and few dangling bonds. First the learned potential PET-MAD-S 1.6 quenched them from the melt at about 70 K/ps, with springs to keep hot anions from pairing. r²SCAN then aged each by keeping whichever of over 100 local disturbances lowered it, and r²SCAN+rVV10 relaxed it to zero stress. Plain r²SCAN then relaxed its atoms once more. Each site is a random O atom of a cell. The film only relaxes about the defect, and isn't melted or annealed with it. The search can move the defect by a bond or more, and to another place at each charge. Our plane-wave PAW DFT code relaxed each charge at fixed volume and spin, first in r²SCAN (500 eV) from distorted starts and from the neighbouring charges' structures, and then in HSE06 (450 eV) from the best of those, at Γ. Spin–orbit coupling and zero-point motion are left out. Charged cells have Kumagai and Oba's correction, and vertical levels that of Gake et al., both in our own code, with the film's dielectric constants from perturbation theory in r²SCAN, at Γ in one to three of its cells.", "known_error": "In our tests, mostly on vacancies, H and main-group guests in oxides and nitrides, a site's thermodynamic level in HSE06 moved by 0.05 eV in VASP at the same structures (root mean square), by 0.2 in a cell four times as large, and by 0.2 with 60% more starts, which moved a mean of six sites by 0.1. Most hardly moved, and a few by 1 eV or more. Those starts moved HSE06's vertical levels by 0.4 eV, and formation energies in both HSE06 and r²SCAN by 0.2, apart from two sites in Si₃N₄. Where we compared them, HSE06's gaps of such cells lay from about 1.5 eV under measured ones (SiO₂ and AlN) to about 1 over (Nb₂O₅), so whether a level near an edge is in a real film's gap isn't settled.", "check_against_measurements": "In HSE06, eleven vertical levels in amorphous oxides were 0.9 eV from measured absorption, photoemission and detrapping energies (root mean square), which misses our bar of 0.6, though an absorption also has the attraction that these leave out. The error in a change was 1.2 eV, against 2.1 for predicting none. HSE06's thermodynamic levels in two silicate glasses failed against redox potentials in melts: under 80% of pairs were in order, and changes were worse than predicting none. A melt compensates each charge and these cells don't, and the errors follow the defect's charge, by about 1 eV for each unit.", "definitions": "A level is the Fermi level at which two relaxed charges are equal in energy, whatever barrier lies between them. A vertical level keeps the atoms of its first charge, and has no attraction between electron and hole. Each method's edges are its own highest filled and lowest empty levels of the same cell with nothing added. They can be tail states, and they and the film's own traps can lie on the miscoordinated atoms that a fast quench leaves. U is the level at which a charge gains an electron less that at which it loses one. It is given only at sites where every carrier is on or beside the defect, so its mean needn't be the difference of the mean levels. A carrier counts as spread if under about half of it lies in a sphere of 15 atoms' volume. So small a cell can't hold a shallow, hydrogen-like state. A state with no unpaired electron is spin-restricted. Each method has its own state of each charge, which is the lowest that it found, except that one with a spread carrier has to be 0.7 eV lower to count, and one with a carrier trapped elsewhere 0.5 eV. Charges that weren't tried can be lower, as the film itself can trap further carriers. A bond is any contact within 0.45 Å of the covalent radii's sum that no third atom bridges at over 80°. Formation energies have the Fermi level at the method's own valence edge, and exchange atoms with O₂ molecules. They leave out what the glass itself gained, where undoing the defect shows a gain. That as first relaxed is of the vacancy where it was made, with no search. An atom's spin or share is that in its Voronoi cell.", "charges_tried": ["+2", "+1", "0", "−1", "−2"], "site": "1 of 6", "place_angstrom": [10.78, 2.97, 7.98], "bonds_of_the_O_that_was_there_in_r2scan": "Si at 1.61, La at 2.37, La at 2.44 Å", "the_host_cells_atoms_by_number_of_bonds_in_r2scan": {"La": {"6": 1, "7": 9, "8": 8, "9": 2}, "O": {"2": 4, "3": 41, "4": 25}, "Si": {"4": 20}}, "structure_before_relaxing_made_from_the_r2scan_host": {"lattice_angstrom": [[11.653, -0.298, -0.091], [-0.302, 11.568, 0.179], [-0.093, 0.178, 11.72]], "positions_angstrom": {"La1": [3.05, 7.36, 1.51], "La2": [6.47, 0.7, 4.07], "La3": [3.47, 11.09, 6.94], "La4": [6.36, 5.7, 11.92], "La5": [8.95, 8.42, 9.09], "La6": [4.01, 3.7, 6.88], "La7": [3.03, 3.12, 10.58], "La8": [7.84, 4.84, 3.77], "La9": [9.63, 1.43, 6.59], "La10": [5.71, 7.01, 6.27], "La11": [9.17, 8.69, 0.76], "La12": [8.57, 8.97, 4.64], "La13": [1.83, 1.69, 4.44], "La14": [5.5, 8.92, 10.52], "La15": [0.8, 5.25, 5.15], "La16": [1.0, 9.19, 10.08], "La17": [8.25, 2.03, 0.75], "La18": [0.55, 9.43, 4.1], "La19": [9.4, 4.16, 9.6], "La20": [11.39, 0.55, 10.9], "O21": [3.84, 5.47, 2.42], "O22": [8.76, 4.33, 6.16], "O23": [4.44, 1.96, 8.68], "O24": [2.73, 4.1, 4.5], "O25": [10.22, 10.45, 3.8], "O26": [8.05, 2.73, 8.0], "O27": [0.82, 5.03, 11.79], "O28": [10.61, 6.12, 10.33], "O29": [3.31, 9.56, 11.32], "O30": [4.71, 10.83, 9.09], "O31": [1.0, 10.98, 5.93], "O32": [3.72, 4.87, 9.14], "O33": [5.69, 11.17, 6.44], "O34": [7.97, -0.02, 8.05], "O35": [0.23, 3.85, 2.39], "O36": [6.52, 0.99, 10.16], "O37": [7.56, 9.22, 2.39], "O38": [1.23, 7.6, 6.42], "O39": [7.45, 6.61, 2.19], "O40": [8.63, 6.14, 8.18], "O41": [8.06, 11.12, 5.7], "O42": [10.46, 9.49, 10.63], "O43": [6.14, 7.95, 4.11], "O44": [10.28, 7.98, 2.83], "O45": [1.17, 2.32, 9.37], "O46": [5.41, 7.98, 1.34], "O47": [3.39, 6.13, 6.46], "O48": [8.51, 0.49, 2.81], "O49": [10.4, 10.99, 7.6], "O50": [1.55, 3.96, 7.16], "O51": [1.65, 11.4, 3.25], "O52": [1.45, 2.31, 0.5], "O53": [10.66, 6.03, 1.2], "O54": [1.34, 11.13, 11.65], "O55": [3.66, 11.09, 1.59], "O56": [4.09, 11.18, 4.22], "O57": [7.81, 4.11, 11.17], "O58": [0.66, 1.55, 6.87], "O59": [7.17, 2.53, 5.49], "O60": [6.12, 1.41, 1.72], "O61": [10.69, 6.03, 6.61], "O62": [3.95, 0.71, 10.83], "O63": [10.16, -0.5, 1.01], "O64": [0.85, 6.93, 3.27], "O65": [4.82, 3.41, 0.33], "O66": [7.3, 9.07, 7.2], "O67": [8.18, 6.73, 5.61], "O68": [11.04, 1.25, 2.76], "O69": [9.22, 3.16, 2.77], "O70": [10.53, 2.89, 11.73], "O71": [5.28, 4.91, 4.62], "O72": [1.35, 10.97, 8.48], "O73": [6.67, 3.88, 2.0], "O74": [4.08, 6.75, 11.0], "O75": [11.21, 8.07, 8.29], "O76": [10.62, 8.46, 5.73], "O77": [5.19, 7.18, 8.74], "O78": [3.65, 8.7, 6.68], "O79": [7.6, 7.63, 10.94], "O80": [2.58, 7.3, 8.74], "O81": [3.49, 1.66, 5.88], "O82": [9.09, 1.1, 10.24], "O83": [4.41, 2.93, 3.01], "O84": [7.55, 10.25, 10.46], "O85": [6.26, 4.59, 7.09], "O86": [11.2, 2.86, 4.73], "O87": [2.76, 9.1, 3.09], "O88": [10.27, 5.47, 3.82], "O89": [0.98, 7.61, 11.83], "Si90": [9.04, 5.86, 6.67], "Si91": [5.41, 2.85, 1.72], "Si92": [0.38, 3.47, 0.78], "Si93": [0.31, 11.45, 7.35], "Si94": [5.01, 0.74, 9.56], "Si95": [6.53, 7.95, 2.53], "Si96": [10.01, -0.03, 2.56], "Si97": [7.11, 10.66, 6.96], "Si98": [7.39, 3.51, 6.77], "Si99": [7.89, 0.19, 9.69], "Si100": [11.33, 7.54, 6.81], "Si101": [3.9, 6.44, 9.42], "Si102": [0.68, 2.85, 7.93], "Si103": [2.75, 7.46, 7.09], "Si104": [-0.1, 6.41, 11.7], "Si105": [10.93, 6.48, 2.76], "Si106": [3.11, 10.69, 3.06], "Si107": [4.08, 4.46, 3.64], "Si108": [2.93, 11.05, 11.85], "Si109": [10.71, 2.8, 3.18]}}, "gap_in_hse06_ev": 6.17, "gap_in_r2scan_ev": 4.92, "levels": [{"charges": "+2/+1", "above_valence_edge_in_hse06_ev": 4.64, "below_conduction_edge_in_hse06_ev": 1.52, "above_valence_edge_in_r2scan_ev": 3.75}, {"charges": "+1/0", "above_valence_edge_in_hse06_ev": 3.23, "below_conduction_edge_in_hse06_ev": 2.94, "above_valence_edge_in_r2scan_ev": 2.52}, {"charges": "0/−1", "above_valence_edge_in_hse06_ev": 5.68, "below_conduction_edge_in_hse06_ev": 0.48, "above_valence_edge_in_r2scan_ev": 4.8}, {"charges": "−1/−2", "above_valence_edge_in_hse06_ev": 5.22, "below_conduction_edge_in_hse06_ev": 0.95, "above_valence_edge_in_r2scan_ev": 4.49}, {"charges": "+2/0", "above_valence_edge_in_hse06_ev": 3.93, "below_conduction_edge_in_hse06_ev": 2.23, "above_valence_edge_in_r2scan_ev": 3.14}, {"charges": "0/−2", "above_valence_edge_in_hse06_ev": 5.45, "below_conduction_edge_in_hse06_ev": 0.72, "above_valence_edge_in_r2scan_ev": 4.64}], "vertical_levels": [{"from_charge": "+1", "to_charge": "+2", "above_valence_edge_in_hse06_ev": 0.7, "below_conduction_edge_in_hse06_ev": 5.47}, {"from_charge": "+1", "to_charge": "0", "above_valence_edge_in_hse06_ev": 4.71, "below_conduction_edge_in_hse06_ev": 1.46}, {"from_charge": "0", "to_charge": "+1", "above_valence_edge_in_hse06_ev": 1.72, "below_conduction_edge_in_hse06_ev": 4.45}, {"from_charge": "−1", "to_charge": "0", "above_valence_edge_in_hse06_ev": 3.69, "below_conduction_edge_in_hse06_ev": 2.47}, {"from_charge": "−1", "to_charge": "−2", "above_valence_edge_in_hse06_ev": 6.36, "below_conduction_edge_in_hse06_ev": -0.19, "notes_on_hse06": ["Here it lies within the conduction band."]}, {"from_charge": "−2", "to_charge": "−1", "above_valence_edge_in_hse06_ev": 4.29, "below_conduction_edge_in_hse06_ev": 1.88}], "u_by_charge_in_hse06_ev": {"+1": -1.42, "0": 2.46, "−1": -0.46}, "neutral_formation_energy_as_first_relaxed_in_hse06_ev": 5.69, "neutral_formation_energy_as_first_relaxed_in_r2scan_ev": 5.86, "states_in_hse06": [{"charge": "+2", "unpaired_electrons": 0, "lowest_of_the_charges_tried_at_fermi_levels": "below 3.93 eV", "formation_energy_in_hse06_ev": -2.52, "formation_energy_in_r2scan_ev": -0.76, "correction_included_in_hse06_ev": 0.32, "O_atoms_that_moved_over_1.2_angstrom_and_may_have_moved_the_defect": 2, "unpaired_electrons_tried_in_either_method": [0], "starts": {"HSE06": 1, "r²SCAN": 12}, "largest_force_ev_per_angstrom": 0.016, "relaxed_positions_of_atoms_that_moved_over_0.15_angstrom": {"La1": [3.26, 7.36, 1.66], "La2": [6.3, 0.9, 3.98], "La3": [3.18, 11.0, 7.01], "La4": [6.62, 5.85, 11.69], "La5": [8.85, 8.76, 8.93], "La6": [3.94, 3.73, 7.1], "La8": [8.13, 4.98, 3.56], "La9": [9.44, 1.29, 6.09], "La10": [5.74, 6.7, 6.29], "La11": [9.06, 8.86, 0.75], "La12": [8.57, 9.11, 4.92], "La13": [1.7, 1.52, 4.32], "La14": [5.52, 9.04, 10.04], "La16": [0.89, 9.01, 10.12], "La18": [0.51, 9.3, 3.91], "La19": [9.73, 4.03, 9.63], "O21": [3.63, 5.5, 2.86], "O22": [8.06, 5.11, 6.05], "O23": [4.37, 2.19, 8.89], "O24": [2.74, 3.74, 4.7], "O25": [10.1, 10.27, 3.62], "O26": [8.8, 3.07, 7.48], "O27": [1.24, 4.72, 11.9], "O28": [11.23, 5.74, 10.19], "O29": [3.59, 9.6, 11.32], "O30": [4.59, 11.08, 9.01], "O31": [0.8, 11.06, 5.78], "O32": [3.56, 4.9, 9.21], "O33": [5.31, 11.75, 6.48], "O34": [7.78, 0.43, 7.9], "O35": [0.44, 3.59, 2.49], "O36": [6.52, 1.16, 10.14], "O37": [7.55, 9.2, 2.64], "O38": [1.16, 7.36, 6.58], "O39": [7.92, 6.71, 1.89], "O40": [8.66, 5.86, 8.62], "O41": [7.54, 11.08, 5.7], "O43": [6.82, 7.29, 4.2], "O44": [10.62, 7.92, 2.29], "O45": [1.15, 2.19, 9.28], "O46": [5.54, 7.62, 1.7], "O48": [8.49, 0.58, 3.11], "O49": [10.0, 10.54, 7.04], "O50": [1.14, 3.84, 7.15], "O51": [1.42, 11.34, 3.04], "O52": [1.51, 2.01, 0.57], "O53": [11.05, 5.63, 1.1], "O54": [1.43, 10.97, 11.54], "O56": [3.62, 11.66, 4.28], "O57": [8.07, 4.13, 11.12], "O58": [0.0, 1.34, 7.09], "O59": [7.44, 2.66, 5.33], "O60": [6.23, 1.65, 1.69], "O61": [10.5, 5.95, 6.69], "O63": [9.92, -0.23, 1.01], "O64": [1.02, 6.89, 3.25], "O65": [4.82, 3.61, 0.37], "O66": [6.59, 9.51, 7.66], "O67": [8.31, 7.54, 6.72], "O68": [11.02, 1.12, 3.03], "O69": [9.35, 3.18, 2.6], "O70": [10.72, 2.81, 11.78], "O71": [5.16, 4.78, 4.98], "O72": [0.93, 10.74, 8.34], "O73": [6.75, 4.15, 1.93], "O74": [4.34, 6.82, 10.97], "O75": [11.03, 8.05, 8.24], "O76": [10.76, 8.25, 5.52], "O77": [5.2, 7.01, 8.59], "O78": [3.46, 8.73, 6.7], "O79": [7.57, 7.9, 10.81], "O81": [2.5, 1.69, 6.83], "O82": [9.15, 1.31, 10.07], "O83": [4.62, 3.02, 3.08], "O84": [7.59, 10.49, 10.25], "O85": [6.19, 4.07, 7.41], "O86": [11.05, 2.93, 4.76], "O87": [2.87, 9.21, 3.24], "O88": [10.4, 5.56, 3.67], "O89": [1.33, 7.39, 11.79], "Si90": [8.9, 6.09, 7.08], "Si91": [5.52, 3.1, 1.71], "Si92": [0.56, 3.26, 0.87], "Si93": [-0.08, 11.21, 7.17], "Si94": [4.98, 0.91, 9.61], "Si95": [6.84, 7.75, 2.62], "Si97": [6.61, 11.0, 7.07], "Si98": [7.51, 3.62, 6.65], "Si99": [7.89, 0.45, 9.56], "Si102": [1.21, 2.32, 7.67], "Si104": [0.35, 6.12, 11.65], "Si105": [11.17, 6.41, 2.53], "Si106": [2.96, 10.8, 3.05], "Si107": [4.04, 4.37, 3.88]}}, {"charge": "+1", "unpaired_electrons": 1, "carriers": "on or beside the defect", "formation_energy_in_hse06_ev": 2.13, "formation_energy_in_r2scan_ev": 2.99, "correction_included_in_hse06_ev": 0.07, "O_atoms_that_moved_over_1.2_angstrom_and_may_have_moved_the_defect": 1, "atoms_with_most_spin": [{"atom": "Si98", "spin": 0.58, "from_where_the_vacancy_was_made_angstrom": 3.7, "bonds": "O at 1.58, O at 1.62, O at 1.69 Å"}], "other_minima": [{"uncorrected_energy_over_this_in_hse06_ev": 0.19, "unpaired_electrons": 1}], "unpaired_electrons_tried_in_either_method": [1], "starts": {"HSE06": 2, "r²SCAN": 24}, "largest_force_ev_per_angstrom": 0.027, "relaxed_positions_of_atoms_that_moved_over_0.15_angstrom": {"La9": [9.77, 1.32, 6.3], "La19": [9.57, 4.25, 9.68], "O22": [8.73, 4.24, 6.33], "O26": [10.62, 2.81, 7.96], "O28": [10.78, 6.06, 10.37], "O34": [7.98, 0.19, 7.94], "O49": [10.4, 10.93, 7.4], "O50": [1.4, 3.98, 7.21], "O56": [3.99, 11.28, 4.18], "O59": [7.23, 2.49, 5.36], "O84": [7.52, 10.3, 10.27], "O85": [6.2, 4.41, 7.14], "Si98": [7.33, 3.39, 6.7]}}, {"charge": "0", "unpaired_electrons": 0, "carriers": "on or beside the defect", "lowest_of_the_charges_tried_at_fermi_levels": "above 3.93 eV and below 5.45 eV", "formation_energy_in_hse06_ev": 5.35, "formation_energy_in_r2scan_ev": 5.52, "O_atoms_that_moved_over_1.2_angstrom_and_may_have_moved_the_defect": 1, "other_minima": [{"uncorrected_energy_over_this_in_hse06_ev": 0.34, "unpaired_electrons": 0}], "unpaired_electrons_tried_in_either_method": [0, 2], "starts": {"HSE06": 2, "r²SCAN": 34}, "largest_force_ev_per_angstrom": 0.015, "relaxed_positions_of_atoms_that_moved_over_0.15_angstrom": {"La9": [9.68, 1.42, 6.43], "O26": [10.7, 2.87, 8.0], "Si98": [7.42, 3.35, 6.86]}}, {"charge": "−1", "unpaired_electrons": 1, "carriers": "on or beside the defect", "formation_energy_in_hse06_ev": 11.03, "formation_energy_in_r2scan_ev": 10.32, "correction_included_in_hse06_ev": 0.17, "O_atoms_that_moved_over_1.2_angstrom_and_may_have_moved_the_defect": 1, "atoms_with_most_spin": [{"atom": "Si98", "spin": 0.45, "from_where_the_vacancy_was_made_angstrom": 4.0, "bonds": "O at 1.67, O at 1.75 Å"}, {"atom": "La6", "spin": 0.12, "from_where_the_vacancy_was_made_angstrom": 5.0, "bonds": "O at 2.32, O at 2.54, O at 2.54, O at 2.55, O at 2.57, O at 2.59, O at 2.75, O at 2.92 Å"}], "unpaired_electrons_tried_in_either_method": [1], "starts": {"HSE06": 1, "r²SCAN": 37}, "largest_force_ev_per_angstrom": 0.012, "relaxed_positions_of_atoms_that_moved_over_0.15_angstrom": {"La8": [7.84, 4.67, 3.97], "La9": [9.57, 1.63, 6.39], "O22": [9.06, 4.21, 6.13], "O23": [4.29, 2.0, 8.78], "O26": [10.69, 2.85, 8.08], "O34": [7.95, 0.13, 7.97], "O59": [7.29, 2.48, 5.32], "O66": [7.45, 9.12, 7.2], "O84": [7.5, 10.26, 10.3], "O85": [6.36, 4.64, 6.9], "Si90": [9.09, 5.71, 6.65], "Si98": [6.98, 3.09, 6.93]}}, {"charge": "−2", "unpaired_electrons": 0, "carriers": "on or beside the defect", "lowest_of_the_charges_tried_at_fermi_levels": "above 5.45 eV", "formation_energy_in_hse06_ev": 16.25, "formation_energy_in_r2scan_ev": 14.8, "correction_included_in_hse06_ev": 0.54, "O_atoms_that_moved_over_1.2_angstrom_and_may_have_moved_the_defect": 1, "unpaired_electrons_tried_in_either_method": [0], "starts": {"HSE06": 1, "r²SCAN": 43}, "largest_force_ev_per_angstrom": 0.036, "relaxed_positions_of_atoms_that_moved_over_0.15_angstrom": {"La5": [9.15, 8.73, 8.91], "La8": [7.83, 4.7, 3.96], "La9": [9.39, 1.91, 6.34], "La10": [5.77, 6.82, 6.28], "La13": [1.64, 1.64, 4.63], "La19": [9.25, 4.35, 9.47], "O21": [3.67, 5.45, 2.44], "O22": [9.12, 4.31, 6.09], "O23": [4.24, 2.02, 8.86], "O26": [10.6, 2.91, 8.14], "O31": [0.86, 10.95, 6.0], "O34": [7.99, 0.18, 7.96], "O40": [8.74, 6.27, 8.09], "O41": [8.11, 11.27, 5.61], "O48": [8.47, 0.46, 2.66], "O49": [10.41, 10.63, 7.89], "O50": [1.33, 3.85, 7.13], "O58": [0.35, 1.45, 6.99], "O59": [7.33, 2.56, 5.21], "O66": [7.49, 9.21, 7.14], "O75": [11.36, 8.01, 8.34], "O81": [3.22, 1.63, 6.06], "O84": [7.53, 10.29, 10.26], "O85": [6.36, 4.69, 6.92], "O89": [1.09, 7.51, 11.74], "Si93": [0.2, 11.35, 7.46], "Si97": [7.2, 10.79, 6.88], "Si98": [6.74, 3.02, 6.9], "Si102": [0.49, 2.78, 7.99]}}]}